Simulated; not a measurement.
{"material": "amorphous Ge₄₉Sb₁₅S₃₆", "family": "infrared chalcogenide glasses", "design": {"base": "Ge", "second": "Sb", "second_percent": 15, "third": "S", "third_percent": 36, "fourth": null, "fourth_percent": 0}, "nominal_atomic_percent": {"Ge": 49.0, "S": 36.0, "Sb": 15.0}, "method": "A learned potential (a NEP) cooled 6 melts of about 100 atoms (starting temperature 1200 K) at 0.7 K/ps, under 0.3 GPa, and another, PET-MAD, annealed them. r²SCAN+rVV10 then relaxed each glass's atoms and volume at 0 K. The melts were cooled under a load, which was chosen to bring six trial glasses near their measured densities. So fast a quench leaves more disorder than a real glass has, and the composition may really crystallise or unmix. The cells were relaxed in r²SCAN+rVV10 at one k-point, without spin, first by VASP and then more tightly by our DFT code, which moved a cell's atoms by up to 0.53 Å. The density, the neighbours, the spectrum and HSE06's levels are our DFT code's, of the cells as it left them. The moduli, the formation energy and any dielectric constant are VASP's, of the cells as VASP had left them. A cell counts as relaxed if no force is over 0.15 eV/Å. A learned potential proposes how the ions follow a strain or a field, and directions in which it slides are pinned. That can leave one cell's modulus a fifth too high. The moduli are Voigt's averages, an upper bound. Neighbours are counted within 0.4 Å of the sum of their covalent radii but not across four-membered rings, and their means are over the atoms. The mean bond length averages each kind of bond's median. The formation energy is from the elements' crystals and molecules, whose runs had their own cutoff and k-meshes, with no correction. The electrons' responses are plain r²SCAN's. The spectrum is our DFT code's, of independent electrons on a 2×2×2 mesh, with the empty bands raised by HSE06's shift. Tauc's line is fitted where α is 100,000 to 400,000 per cm. The index is at 1550 nm, from that spectrum alone. The index leaves out the defects' absorption, below the Tauc gap or under 0.25 eV in r²SCAN. A nearly gapless cell's index can be a fifth from the others'. In plain r²SCAN the mean gap of the cells is 0.51 eV at Γ, but 0.21 eV on the spectrum's mesh, so a gap at Γ can overstate a cell's band gap.", "check_against_measurements": {"summary": "Against measurements on chalcogenide films and glasses, this method's mean error, and its root-mean-square error in a change, were: density 3% low and 4% (32 cases, and 1 with no value); Young's modulus 14% low and 20% (32 cases); index 7% high and 11% (18 cases); dielectric constant κ 4% high and 24% (8 cases, and 2 with no value); Tauc gap 22% low and 29% (27 cases). Over amorphous materials of all sorts, they were 1% high and 2% for 50 bond lengths, and 1% high and 13% for 53 coordination numbers. Between like materials the Tauc gap did no better than predicting no change. There were too few cases to judge dielectric constant κ. No formation energy or thermal conductivity was compared. The check didn't have our DFT code's relaxation, spectra and levels, so the errors with those are untested.", "properties": {"density": {"bar": "met", "least_change_taken_as_resolved": "10%"}, "Young's modulus": {"bar": "missed, with an error in a change of 20%, against a bar of 13% and 44% for predicting no change", "least_change_taken_as_resolved": "22%"}, "refractive index": {"bar": "missed, with an error in a change of 11%, against a bar of 3.5% and 22% for predicting no change", "least_change_taken_as_resolved": "13%"}, "mean bond length": {"bar": "missed, with an error in a change of 2.7% among films, against a bar of 2% and 22% for predicting no change", "least_change_taken_as_resolved": "4%"}, "mean coordination number": {"bar": "missed, with an error in a change of 13% (15% among films), against a bar of 10% and 69% for predicting no change", "least_change_taken_as_resolved": "17%"}}, "failed": {"Tauc gap, between like materials": "an error in a change of 29%, against a bar of 9% and 24% for predicting no change"}}, "density_g_per_cm3": {"mean": 4.389, "standard_error": 0.045, "cells": 6}, "youngs_modulus_gpa": null, "refractive_index": {"mean": 4.136, "standard_error": 0.133, "cells": 6}, "tauc_gap_ev": {"mean": 0.571, "standard_error": 0.09, "cells": 6}, "mean_coordination": {"mean": 3.133, "standard_error": 0.012, "cells": 6}, "mean_bond_length_angstrom": {"mean": 2.46, "standard_error": 0.007, "cells": 6}, "formation_energy_ev_per_atom": {"mean": -0.06, "standard_error": 0.002, "cells": 6}, "reuss_lower_bound_on_youngs_modulus_gpa": null, "neighbours": {"Ge": {"Ge": {"number": 1.605, "median_distance_angstrom": 2.502}, "S": {"number": 1.565, "median_distance_angstrom": 2.307}, "Sb": {"number": 0.561, "median_distance_angstrom": 2.701}}, "S": {"Ge": {"number": 2.13, "median_distance_angstrom": 2.307}, "Sb": {"number": 0.157, "median_distance_angstrom": 2.495}}, "Sb": {"Ge": {"number": 1.833, "median_distance_angstrom": 2.701}, "S": {"number": 0.378, "median_distance_angstrom": 2.495}, "Sb": {"number": 1.0, "median_distance_angstrom": 2.902}}}, "spectrum": {"note": "Near and below the gap it includes the defect states that so fast a quench leaves. There one cell's transition can dominate, and so coarse a mesh can exaggerate it. Points that those lowest transitions dominate are left out.", "photon_energy_ev": [0.1, 1.1, 1.6, 2.1, 2.6, 3.1, 3.6], "epsilon_2": [0.0, 5.417, 7.856, 9.751, 10.967, 12.06, 12.558]}, "each_cells_hse06_gap_between_levels_at_gamma_ev": [1.025, 0.734, 0.604, 0.676, 0.71, 0.671], "hse06_shift_of_the_spectrum_ev": 0.308, "each_cells_refractive_index": [3.932, 4.123, 4.034, 4.534, 4.501, 3.729], "notes_on_the_results": {"why_null": "Values of youngs_modulus_gpa and reuss_lower_bound_on_youngs_modulus_gpa that aren't known to be sound are left out.", "remarks": ["Cell 1 gave no response to a field. The electrons didn't reach self-consistency.", "Cell 2 gave no response to a field. As VASP had left it, its ε∞ was very uneven or far too large, as a level in the gap can make it, and is left out.", "Cell 3 gave no response to a field. As VASP had left it, its gap in r²SCAN is under 0.25 eV, which is too narrow for a finite field.", "HSE06's highest filled and lowest empty levels at Γ may be a defect's.", "HSE06's shift is how much further apart it puts the six levels on each side of the gap, on average, than r²SCAN does.", "Tauc's line is fitted to the cells' mean r²SCAN spectrum of independent electrons, raised by HSE06's shift, where α is 100,000 to 400,000 cm⁻¹.", "The cells that have a spectrum have a mean density of 4.389 g/cm³.", "These cells' mean spectrum absorbs at the index's wavelength (α is about 60,000 cm⁻¹), so that figure is the real part."]}, "run_times": ["melt and quench on a learned NEP in LAMMPS, and an anneal on PET-MAD-S 1.6, 6 runs (97 to 103 atoms): 813 to 1,498 s each on 4 vCPUs (AMD EPYC, Intel Xeon).", "r²SCAN+rVV10 relaxation in our DFT code, 6 runs (97 to 103 atoms): 44 to 105 s each on 8 vCPUs (AMD EPYC).", "r²SCAN optical spectrum and HSE06 levels in our DFT code, 6 runs (97 to 103 atoms): 72 to 102 s each on 16 vCPUs (AMD EPYC)."]}